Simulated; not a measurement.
{"formula": "CoPtCuGa", "space_group": "F-43m", "property": "Bader charges", "method": {"name": "r²SCAN, with Bader's analysis of the density", "program": "our DFT code", "known_error": "In our tests on over 100 crystals, our DFT code's and VASP's mean charges of an element differed by 0.01 e in the median, and by about 0.3 e at most, in perchlorates, where our DFT code's match a calculation with all the electrons."}, "notes": ["A Bader charge is not an oxidation state: in a salt it's usually smaller, and in an alloy it also counts how the atoms share the space.", "Our own script averages the atoms' charges, and gives any maximum of the density on a bond between two like atoms of a non-metal or metalloid to those atoms.", "Electrons between the atoms, as in an electride, count as an atom's unless the density has a maximum there.", "The values leave out spin–orbit coupling.", "The remaining notes are on the crystal's structure and ground state.", "r²SCAN puts the magnetic metals Cr, Fe and Co too low in energy beside many of their compounds, so one that has been made can seem unstable, most of all where that element is among its competing phases.", "r²SCAN can give a metal moments that are too large, or that the real one lacks, and can choose the wrong order."], "values": {"mean_charges_e": {"Co": 0.25, "Pt": -1.05, "Cu": 0.19, "Ga": 0.61}, "mean_basin_volumes_Å3": {"Co": 11.5, "Pt": 19.0, "Cu": 10.7, "Ga": 11.2}}, "structure": {"cell": {"a": 5.938}, "sites": [["Co", "4a", 0, 0, 0], ["Pt", "4b", 0.5, 0.5, 0.5], ["Cu", "4c", 0.25, 0.25, 0.25], ["Ga", "4d", 0.75, 0.75, 0.75]], "relaxed_in": "r²SCAN", "starting_structure": "a calculated one from the Alexandria database"}, "ground_state": {"method": "r²SCAN", "program": "our DFT code", "energy_above_hull_meV_per_atom": 78, "magnetic_order": "antiferromagnetic"}, "run_times": {"this_property": ["Our DFT code, r²SCAN single point with Bader charges (8 atoms, 864 k-points, spin-polarised): 2.0 min on 4 vCPUs (Intel Xeon)."]}}